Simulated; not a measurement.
{"formula": "Ho2O2(SO4)", "space_group": "C2/c", "property": "band gap", "method": {"name": "HSE06, without phonons or spin–orbit coupling", "program": "our DFT code"}, "notes": ["HSE06's band edges were sought on its k-mesh, at points where the ground state's bands lie at or near their edges, and where its own levels pointed to a narrower gap. So a place that symmetry doesn't fix is usually taken from those bands, and is only rough.", "Real 4f levels can lie within the gap, and absorb light below it.", "Coordinates of k are in the reciprocal axes of the conventional cell.", "The remaining notes are on the crystal's structure and ground state.", "Ho is calculated as trivalent, with its 4f electrons held in the core, so their moment and levels are left out. Its PAW file is pslibrary's, regenerated with an added f projector that was set by agreement with VASP."], "values": {"band_gap_eV": 7.14, "gap_type": "indirect", "valence_top_at": "near k = (0.48, 0.23, −0.45)", "conduction_bottom_at": "Γ", "least_direct_gap_eV": 7.22, "least_direct_gap_at": "Γ"}, "structure": {"cell": {"a": 13.266, "b": 4.13, "c": 7.959, "beta": 108.04}, "sites": [["Ho", "8f", 0.1718, 0.0098, 0.0847], ["S", "4e", 0, 0.4449, 0.25], ["O", "8f", 0.0003, 0.2313, 0.4007], ["O", "8f", 0.0957, 0.3537, 0.7989], ["O", "8f", 0.245, 0.4801, 0.6229]], "relaxed_in": "r²SCAN", "starting_structure": "a calculated one from the Open Quantum Materials Database"}, "ground_state": {"method": "r²SCAN", "program": "our DFT code", "energy_above_hull_meV_per_atom": 0, "band_gap_eV": 6.08, "magnetic_order_without_4f_moments": "none"}, "notes_on_the_results": {"on_the_method": {"known_error": "In our tests on 19 crystals other than halides to which it gave over 6 eV, HSE06 missed the measured gap, mostly an edge of absorption, by 0.65 eV on average, and was usually too narrow."}}, "run_times": {"this_property": ["Our DFT code, HSE06 single point with band energies (18 atoms, 30 k-points, bands at 7 k-points): 2.0 min on 16 vCPUs (AMD EPYC)."]}}